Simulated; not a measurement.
{"series": "Core levels after a step on hydroxylated α-Al₂O₃(0001), with 15.3 bridging OH per nm²: a precursor of Al binds at O–H and loses Me as CH₄", "what_changes": "the rest of the precursor", "about": "These values are gathered from the members' own records, and the series may have further members that aren't given here. A pair of members is compared in the methods that have both. The methods disagree on it if two put it in opposite orders, each by more than any stated margin, and it's otherwise too close to tell if one is within that margin. Signs are counted likewise. A percentage is null where the mean size is within the margin. Agreement between methods doesn't show that they're right.", "quantities": [{"quantity": "Al 2p3/2 binding energy from the clean face's vacuum level, in eV", "methods_and_checks": ["Plane-wave PAW DFT in VASP 6.6.1, as the difference of total energies with and without a core hole, corrected on a surface for the hole's periodic images. Each functional takes the same structure, which r²SCAN+rVV10 in our DFT code relaxed, mostly from a learned potential's proposal. Each element's binding energies are tied to one measured line, so the functionals' agreement on their size shows little, and it's their changes between members that test them. The runs have a frozen core, and on our test molecules r²SCAN's 2p shifts of Al, Si, P and S were on average 6 to 7% larger than all-electron PySCF's, by up to 0.6 eV, and some metals' were off by as large a share or more. A small shift whose initial- and final-state parts nearly cancel can be off by a larger one. A member with unlike atoms of an element gives the sort that its note names. Unless the quantity names an element, that atom can be of another element from one member to the next, as the one that binds comes first. Outside metals each face has its own zero, its vacuum level, so a change of binding energy between faces includes that of their potentials, and spectra wouldn't show it as it stands. Members can differ in their site and coverage, and their own records have the known errors."], "members": [{"member": "AlMe₂(OiPr) monomer", "note": "2p3/2 of Al in C4H10AlO, bonded to O and C, and to 3 O of the surface; its sort is unchecked against measurements", "r²SCAN": 77.53, "HSE06": 77.47, "PBEsol": 77.37}, {"member": "AlMe₂Cl monomer", "note": "2p3/2 of Al in CH3AlCl, bonded to C and Cl, and to 3 O of the surface; its sort is unchecked against measurements", "r²SCAN": 77.8, "HSE06": 77.73, "PBEsol": 77.62}, {"member": "AlMe₃ monomer", "note": "2p3/2 of Al in C2H6Al, bonded to 2 C, and to 2 O of the surface; its sort is unchecked against measurements", "r²SCAN": 77.27, "HSE06": 77.2, "PBEsol": 77.17}], "agreement": {"margin": 0.1, "all methods": {"on_each_member's_sign": {"agree": 3, "disagree": 0}, "on_each_pair's_order": {"agree": 3, "disagree": 0}}, "HSE06 against r²SCAN": {"on_each_member's_sign": {"agree": 3, "disagree": 0}, "on_each_pair's_order": {"agree": 3, "disagree": 0}, "mean_difference": -0.0667, "mean_absolute_difference_as_percent_of_the_mean_size": 0.1, "mean_absolute_difference_in_changes_between_members_as_percent_of_their_mean_size": 1.9}, "PBEsol against r²SCAN": {"on_each_member's_sign": {"agree": 3, "disagree": 0}, "on_each_pair's_order": {"agree": 3, "disagree": 0}, "mean_difference": -0.147, "mean_absolute_difference_as_percent_of_the_mean_size": 0.2, "mean_absolute_difference_in_changes_between_members_as_percent_of_their_mean_size": 15.1}}}, {"quantity": "C 1s binding energy from the clean face's vacuum level, in eV", "methods_and_checks": ["Plane-wave PAW DFT in VASP 6.6.1, as the difference of total energies with and without a core hole, corrected on a surface for the hole's periodic images. Each functional takes the same structure, which r²SCAN+rVV10 in our DFT code relaxed, mostly from a learned potential's proposal. Each element's binding energies are tied to one measured line, so the functionals' agreement on their size shows little, and it's their changes between members that test them. The runs have a frozen core, and on our test molecules r²SCAN's 2p shifts of Al, Si, P and S were on average 6 to 7% larger than all-electron PySCF's, by up to 0.6 eV, and some metals' were off by as large a share or more. A small shift whose initial- and final-state parts nearly cancel can be off by a larger one. A member with unlike atoms of an element gives the sort that its note names. Unless the quantity names an element, that atom can be of another element from one member to the next, as the one that binds comes first. Outside metals each face has its own zero, its vacuum level, so a change of binding energy between faces includes that of their potentials, and spectra wouldn't show it as it stands. Members can differ in their site and coverage, and their own records have the known errors."], "members": [{"member": "AlMe₂(OiPr) monomer", "note": "1s of C in C4H10AlO, bonded to 3 H and Al; its sort is unchecked against measurements", "r²SCAN": 287.41, "HSE06": 287.44, "PBEsol": 287.53}, {"member": "AlMe₂Cl monomer", "note": "1s of C in CH3AlCl, bonded to 3 H and Al; its sort is unchecked against measurements", "r²SCAN": 287.21, "HSE06": 287.23, "PBEsol": 287.34}, {"member": "AlMe₃ monomer", "note": "1s of C in C2H6Al, bonded to 3 H and Al; its sort is unchecked against measurements", "r²SCAN": 287.47, "HSE06": 287.49, "PBEsol": 287.57}], "agreement": {"margin": 0.1, "all methods": {"on_each_member's_sign": {"agree": 3, "disagree": 0}, "on_each_pair's_order": {"agree": 2, "disagree": 0, "too_close_to_tell": 1}}, "HSE06 against r²SCAN": {"on_each_member's_sign": {"agree": 3, "disagree": 0}, "on_each_pair's_order": {"agree": 2, "disagree": 0, "too_close_to_tell": 1}, "mean_difference": 0.0233, "mean_absolute_difference_as_percent_of_the_mean_size": 0.0, "mean_absolute_difference_in_changes_between_members_as_percent_of_their_mean_size": 3.8}, "PBEsol against r²SCAN": {"on_each_member's_sign": {"agree": 3, "disagree": 0}, "on_each_pair's_order": {"agree": 2, "disagree": 0, "too_close_to_tell": 1}, "mean_difference": 0.117, "mean_absolute_difference_as_percent_of_the_mean_size": 0.0, "mean_absolute_difference_in_changes_between_members_as_percent_of_their_mean_size": 11.5}}}, {"quantity": "shift from the substrate's own line, of a surface atom that the species has changed, in eV", "methods_and_checks": ["Plane-wave PAW DFT in VASP 6.6.1, as the difference of total energies with and without a core hole, corrected on a surface for the hole's periodic images. Each functional takes the same structure, which r²SCAN+rVV10 in our DFT code relaxed, mostly from a learned potential's proposal. Each element's binding energies are tied to one measured line, so the functionals' agreement on their size shows little, and it's their changes between members that test them. The runs have a frozen core, and on our test molecules r²SCAN's 2p shifts of Al, Si, P and S were on average 6 to 7% larger than all-electron PySCF's, by up to 0.6 eV, and some metals' were off by as large a share or more. A small shift whose initial- and final-state parts nearly cancel can be off by a larger one. A member with unlike atoms of an element gives the sort that its note names. Unless the quantity names an element, that atom can be of another element from one member to the next, as the one that binds comes first. Outside metals each face has its own zero, its vacuum level, so a change of binding energy between faces includes that of their potentials, and spectra wouldn't show it as it stands. Members can differ in their site and coverage, and their own records have the known errors."], "members": [{"member": "AlMe₂(OiPr) monomer", "note": "1s of surface O bonded to 2 Al, and to Al of the species; its sort is unchecked against measurements", "r²SCAN": -0.33, "HSE06": -0.33, "PBEsol": -0.33}, {"member": "AlMe₂Cl monomer", "note": "1s of surface O bonded to 2 Al, and to Al of the species; its sort is unchecked against measurements", "r²SCAN": -0.23, "HSE06": -0.23, "PBEsol": -0.23}, {"member": "AlMe₃ monomer", "note": "1s of surface O bonded to 2 Al, and to Al of the species; its sort is unchecked against measurements", "r²SCAN": -0.11, "HSE06": -0.11, "PBEsol": -0.11}], "agreement": {"margin": 0.1, "all methods": {"on_each_member's_sign": {"agree": 3, "disagree": 0}, "on_each_pair's_order": {"agree": 2, "disagree": 0, "too_close_to_tell": 1}}, "HSE06 against r²SCAN": {"on_each_member's_sign": {"agree": 3, "disagree": 0}, "on_each_pair's_order": {"agree": 2, "disagree": 0, "too_close_to_tell": 1}, "mean_difference": 0.0, "mean_absolute_difference_as_percent_of_the_mean_size": 0.0, "mean_absolute_difference_in_changes_between_members_as_percent_of_their_mean_size": 0.0}, "PBEsol against r²SCAN": {"on_each_member's_sign": {"agree": 3, "disagree": 0}, "on_each_pair's_order": {"agree": 2, "disagree": 0, "too_close_to_tell": 1}, "mean_difference": 0.0, "mean_absolute_difference_as_percent_of_the_mean_size": 0.0, "mean_absolute_difference_in_changes_between_members_as_percent_of_their_mean_size": 0.0}}}]}